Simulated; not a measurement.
{"formula": "Na2LiCe3S6", "space_group": "C2/m", "property": "electric field gradients and quadrupole couplings", "method": {"name": "r²SCAN", "program": "dft", "known_error": "In our tests on 74 crystals, none a known magnet or with a U, 83 quadrupole couplings lay typically 10% from the measured ones, but small ones can be far off, and in four salts with nearly degenerate d orbitals Fe's Mössbauer splittings were mostly 1.6 to 3 times too large."}, "notes": ["The gradients are for atoms at rest. Vzz is the tensor's principal value of largest size. A coupling is the size of eQVzz/h, for the isotope's tabulated quadrupole moment Q (Stone, IAEA, INDC(NDS)-0833, 2021). A site's number counts its element's sites in the structure's order.", "Spin–orbit coupling is left out, which can move the gradients at and beside Ce. In our tests it moved some heavy elements' by next to nothing, and Bi's in Bi₂Se₃ by over half.", "The gradients are those of the magnetic state, whose order, uneven filling of the orbitals or slight distortion can give a site a gradient or an asymmetry that the structure's symmetry forbids. Where it makes a site's atoms differ, the largest is given. An NQR line leaves out the hyperfine field of that order, which would split it.", "The remaining notes are on the crystal's structure and ground state.", "r²SCAN leaves the 4f electron of trivalent Ce at the Fermi level, which can make an insulator a metal. A partly filled 4f shell has several states in r²SCAN, and a calculation can end in one that is up to 0.1 eV per atom above the lowest.", "Beside the open 4f shell of trivalent Ce, Eu or Yb, the gap in r²SCAN usually opens at the 4f levels, and was 4 to 8 times too narrow in our tests on five oxides.", "r²SCAN can choose the wrong magnetic order, or give one to a crystal that really has none."], "caution": "The crystal's structure or ground state is in some doubt; see the notes after the results.", "structure": {"cell": {"a": 7.193, "b": 12.457, "c": 6.91, "beta": 110.31}, "sites": [["Na", "4g", 0, 0.3335, 0], ["Li", "2a", 0, 0, 0], ["Ce", "2d", 0, 0.5, 0.5], ["Ce", "4h", 0, 0.1669, 0.5], ["S", "4i", 0.2427, 0, 0.741], ["S", "8j", 0.2492, 0.3354, 0.7412]], "relaxed_in": "r²SCAN", "starting_structure": "a calculated one from the Alexandria database"}, "values": {"sites": {"Na": {"Vzz_1e21_V_per_m2": 0.084, "asymmetry": 0.03, "Vzz_axis": "at 55° to its shortest bond (to S)", "isotope": "23Na", "quadrupole_coupling_size_MHz": 0.211, "highest_NQR_line_MHz": 0.106}, "Li": {"Vzz_1e21_V_per_m2": 0.008, "asymmetry": 0.07, "isotope": "7Li", "quadrupole_coupling_size_MHz": 0.0076, "highest_NQR_line_MHz": 0.0038}, "Ce1": {"Vzz_1e21_V_per_m2": null}, "Ce2": {"Vzz_1e21_V_per_m2": null}, "S1": {"Vzz_1e21_V_per_m2": 0.72, "asymmetry": 0.33, "isotope": "33S", "quadrupole_coupling_size_MHz": 1.2, "highest_NQR_line_MHz": 0.611}, "S2": {"Vzz_1e21_V_per_m2": 0.71, "asymmetry": 0.07, "isotope": "33S", "quadrupole_coupling_size_MHz": 1.19, "highest_NQR_line_MHz": 0.597}}}, "ground_state": {"method": "r²SCAN", "program": "dft", "energy_above_hull_meV_per_atom": 19, "magnetic_order": "ferromagnetic", "kind_of_order_is_decided_in_this_method": false}, "notes_on_the_results": {"notes": ["In 10²¹ V/m², Vzz comes out as +4.73 (asymmetry 0.21) at Ce1 and +4.18 (asymmetry 0.24) at Ce2. That isn't given as a value, since the f shell may be partly filled, and this calculation can't be relied on for which of its orbitals are filled.", "The remaining notes are on the crystal's structure and ground state.", "The magnetic order is undecided, since the lowest states are too close to rank with confidence.", "The gap depends on the order: in r²SCAN and on the same k-points, another state, with opposed spins and no net moment, has a gap that is 0.08 eV wider."]}, "run_times": {"this_property": ["r²SCAN single point with electric field gradients (12 atoms, 160 k-points, spin-polarised): 1.7 min on 16 vCPUs (Intel Xeon)."]}}